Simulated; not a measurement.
{"formula": "Mn2PdTe6", "space_group": "P-31m", "property": "magnetocrystalline anisotropy and orbital moments", "method": {"name": "r²SCAN with spin–orbit coupling, in the projected form, by second variation, summed by tetrahedra", "program": "dft", "known_error": "On 20 ferromagnetic metals in our tests, given their measured structures and orders, it had the measured easy direction for 16 and the anisotropy constant within a factor of two for 10, but another order can reverse its sign. r²SCAN has no unique form for spins that can tilt. On 60 random magnets with small cells, in the DFT code but with smearing, older PAW data and coarser k-meshes, the spin–orbit part in its multicollinear form, which we trust less, differed from the projected form's by a median of 21%, and had the other sign for 6. In the projected form, second variation came within 10% of self-consistent runs for 56 of the 58 of those that had both."}, "notes": ["The anisotropy field is 2K/M, the magnetic hardness is √(K/μ₀M²), and the bound on the energy product is for a coercivity as large as that field.", "The anisotropy is for 0 K, and includes the dipolar energy. We haven't tested the orbital moments against measurements.", "The remaining notes are on the crystal's structure and ground state.", "r²SCAN+rVV10 can give a metal moments that are too large, or that the real one lacks, and can choose the wrong order."], "structure": {"cell": {"a": 6.879, "c": 5.649}, "sites": [["Mn", "2c", "1/3", "2/3", 0], ["Pd", "1a", 0, 0, 0], ["Te", "6k", 0.3333, 0, 0.2577]], "relaxed_in": "r²SCAN+rVV10", "starting_structure": "a calculated one from the Alexandria database"}, "values": {"anisotropy_constant_MJ_per_m3": 1.16, "anisotropy_energy_meV_per_magnetic_atom": 0.84, "easy_axis": "c", "direction_is_clear_of_the_k_point_error": true, "anisotropy_field_T": 8.9, "magnetic_hardness_parameter": 3.69, "bound_on_the_energy_product_kJ_per_m3": 21, "spin_magnetisation_T": 0.33, "orbital_moments_μB": {"spins along c": {"Mn": 0.06, "Pd": -0.006, "Te": 0.026}, "spins along [1 −1 0]": {"Mn": 0.051, "Pd": -0.01, "Te": 0.02}}}, "ground_state": {"method": "r²SCAN+rVV10", "program": "dft", "energy_above_hull_meV_per_atom": 25, "magnetic_order": "ferromagnetic"}, "notes_on_the_results": {"notes": ["Spin–orbit coupling is added to the collinear state by second variation. In r²SCAN the spin moments within atomic spheres are Mn 3.66, Pd 0.03, Te −0.12 μB.", "The easy axis is c. Spins at right angles to it, along [1 −1 0], cost 0.84 meV per magnetic atom more, so K = 1.16 MJ/m³, to within about 0.08 from the k-points and how they are summed.", "In meV per magnetic atom, the energy along [1 −1 0] less that along c is made of +0.94 from spin–orbit coupling in second variation with smearing, −0.08 from removing the smearing and −0.01 from the dipolar fields between the atoms (without a sample's shape). Half the change in each element's spin–orbit energy is Mn +0.02, Pd +0.03, Te +0.77. That splits what two elements cause together equally between them, and would add up to the first part if second order were exact.", "Orbital moments are means over a site's atoms, projected on orthogonalised (Löwdin) atomic orbitals, in second variation, and positive where parallel to the atom's spin.", "The dipolar part is summed over the spin density of the run without spin–orbit coupling. It leaves out each atom's field on itself, taking an atom to be all the points that lie nearest to it.", "In its projected form, r²SCAN sees the spin density only along the direction that is being tested, so a tilt of the spins away from that direction has no exchange field.", "The finest k-mesh has 6,804 points. The directions' energies are summed on it by tetrahedra, which have no smearing but converge more slowly with the k-mesh. The density, the spin and orbital moments and the elements' shares have a Gaussian smearing of 0.1 eV. The PAW data and the cutoff, of 528 eV, are the defaults of the DFT code."]}, "run_times": {"this_property": ["r²SCAN single point (9 atoms, 252 k-points, spin-polarised): 32 s on 4 vCPUs (Intel Xeon).", "NumPy and SciPy, dipolar sum over the spin density: 6 s on 4 vCPUs (Intel Xeon).", "r²SCAN single point with force-theorem magnetic anisotropy, continued from the converged state, 2 runs (9 atoms, 252 k-points, spin-polarised): 3.9 min (2,016-point k-mesh for the non-self-consistent bands) and 7.9 min (6,804-point k-mesh for the non-self-consistent bands) on 4 vCPUs (Intel Xeon).", "Together these used 50 vCPU-minutes."]}}